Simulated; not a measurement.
{"formula": "YAg2ScS4", "space_group": "P2/m", "property": "lattice thermal conductivity", "of": {"temperature_K": 300}, "method": {"name": "harmonic phonons by finite displacements in r²SCAN", "program": "Our DFT code for the forces and phonopy 4.13 for the interpolation, with our own scripts for the force constants and sums", "known_error": "In our tests of r²SCAN, 11 of 136 crystals with a measured structure had an imaginary mode, and in 7 crystals whose lowest mode was at 20i to 73i cm⁻¹, VASP's lay within 9 cm⁻¹ of it."}, "notes": ["The remaining notes are on the crystal's structure and ground state.", "r²SCAN puts Cu's and Ag's filled d levels too high, so such a compound's gap is typically 0.6 to 1.1 eV too narrow, and can close."], "values": {"conductivity_W_per_m_K": null}, "structure": {"cell": {"a": 6.747, "b": 3.89, "c": 6.716, "beta": 111.45}, "sites": [["Ag", "1a", 0, 0, 0], ["Ag", "1e", 0.5, 0.5, 0], ["Y", "1f", 0, 0.5, 0.5], ["Sc", "1g", 0.5, 0, 0.5], ["S", "2m", 0.2641, 0, 0.7333], ["S", "2n", 0.2598, 0.5, 0.269]], "relaxed_in": "r²SCAN", "starting_structure": "a calculated one from the Alexandria database"}, "ground_state": {"method": "r²SCAN", "program": "our DFT code", "energy_above_hull_meV_per_atom": 45, "magnetic_order": "none"}, "notes_on_the_results": {"notes": ["No conductivity was calculated, since the Boltzmann equation needs every phonon to be real.", "There are imaginary modes at 5 of the 12 wavevectors that were calculated. The lowest calculated mode is 22i cm⁻¹ at Γ. It has 58% of its kinetic energy on Ag, 23% on S and 12% on Y, and moves the atoms mostly along a. Ag moves furthest. So the crystal would probably distort at 0 K, unless zero-point motion prevents it. Heat can make such a structure stable, which harmonic phonons can't show."]}, "run_times": {"this_property": ["Our DFT code, r²SCAN single point, 25 runs (8 atoms, 128 k-points): 15 to 23 s each on 4 vCPUs (AMD EPYC), summing to 8.8 min.", "Our DFT code, r²SCAN single point, 78 runs: from 7 s (16 atoms, 64 k-points) to 28 s (32 atoms, 32 k-points) on 16 vCPUs (AMD EPYC), summing to 21 min.", "Our DFT code, r²SCAN DFPT permittivity and Born charges with their ground state (8 atoms, 96 k-points, further k-points of its own for the field's response): 23 s on 16 vCPUs (AMD EPYC).", "phonopy, phonon spectrum and thermal properties from given force constants (8 atoms): 2 s on 4 vCPUs (AMD EPYC).", "phonopy, phonon density of states from given force constants (8 atoms): 2 s on 4 vCPUs (AMD EPYC).", "Together these used 6.3 vCPU-hours."]}}